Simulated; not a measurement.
{"formula": "C18H10CuN4O4", "space_group": "P-1", "property": "electric field gradients and quadrupole couplings", "method": {"name": "r²SCAN+rVV10", "program": "dft", "known_error": "In our tests on 74 crystals, none a known magnet or with a U, 83 quadrupole couplings lay typically 10% from the measured ones, but small ones can be far off, and in four salts with nearly degenerate d orbitals Fe's Mössbauer splittings were mostly 1.6 to 3 times too large."}, "notes": ["The gradients are for atoms at rest. Vzz is the tensor's principal value of largest size. A coupling is the size of eQVzz/h, for the isotope's tabulated quadrupole moment Q (Stone, IAEA, INDC(NDS)-0833, 2021). A site's number counts its element's sites in the structure's order.", "The gradients are those of the magnetic state, whose order, uneven filling of the orbitals or slight distortion can give a site a gradient or an asymmetry that the structure's symmetry forbids. Where it makes a site's atoms differ, the largest is given. An NQR line leaves out the hyperfine field of that order, which would split it.", "Our tests had no ²H, and no ¹⁴N in a molecule. Where water or a CH₃, NH₃ or NH₄ group turns, a measured coupling is an average, and can be far smaller.", "The remaining notes are on the crystal's structure and ground state.", "r²SCAN binds monovalent Cu in oxides too weakly against divalent Cu and the metal, by about 0.1 eV for each Cu atom in our test against measurement. So it makes Cu₂O unstable against CuO and Cu, though the real one is stable.", "Without a U, the gap in r²SCAN+rVV10 of a compound with moments on an open d shell can be several times too narrow.", "r²SCAN+rVV10 can choose the wrong magnetic order, or give one to a crystal that really has none."], "caution": "Some of these results are doubtful; see the notes after them.", "structure": {"cell": {"a": 6.726, "b": 8.203, "c": 13.699, "alpha": 103.65, "beta": 95.37, "gamma": 93.64}, "sites": [["Cu", "2i", 0.0989, 0.5311, 0.4053], ["C", "2i", 0.0162, 0.5798, 0.8034], ["C", "2i", 0.0199, 0.1969, 0.4484], ["C", "2i", 0.0175, 0.0829, 0.5174], ["C", "2i", 0.0306, 0.7187, 0.9834], ["C", "2i", 0.0506, 0.8504, 0.1502], ["C", "2i", 0.1266, 0.0752, 0.8688], ["C", "2i", 0.1148, 0.6097, 0.9012], ["C", "2i", 0.1488, 0.2071, 0.0354], ["C", "2i", 0.169, 0.3492, 0.2151], ["C", "2i", 0.2567, 0.4128, 0.7361], ["C", "2i", 0.2518, 0.2416, 0.137], ["C", "2i", 0.2908, 0.5313, 0.9145], ["C", "2i", 0.3614, 0.4304, 0.8317], ["C", "2i", 0.3795, 0.7953, 0.406], ["C", "2i", 0.4295, 0.1721, 0.1622], ["C", "2i", 0.4242, 0.3259, 0.3346], ["C", "2i", 0.485, 0.7847, 0.7385], ["C", "2i", 0.4976, 0.043, 0.5477], ["O", "2i", 0.0197, 0.8547, 0.6435], ["O", "2i", 0.0721, 0.356, 0.4938], ["O", "2i", 0.32, 0.7094, 0.4671], ["O", "2i", 0.338, 0.7555, 0.3128], ["N", "2i", 0.0885, 0.4847, 0.7221], ["N", "2i", 0.1286, 0.7479, 0.0768], ["N", "2i", 0.2261, 0.1028, 0.9599], ["N", "2i", 0.2558, 0.3901, 0.3113], ["H", "2i", 0.0442, 0.1373, 0.5982], ["H", "2i", 0.1848, -0.0091, 0.8067], ["H", "2i", 0.1293, 0.8743, 0.2258], ["H", "2i", 0.3114, 0.3396, 0.6689], ["H", "2i", 0.3667, 0.5535, 0.9903], ["H", "2i", 0.3462, 0.8313, 0.7144], ["H", "2i", 0.4109, -0.009, 0.5979], ["H", "2i", 0.4961, 0.0867, 0.1036], ["H", "2i", 0.497, 0.3666, 0.8371], ["H", "2i", 0.4885, 0.36, 0.4131]], "relaxed_in": "r²SCAN+rVV10", "starting_structure": "a measured one from the Crystallography Open Database"}, "values": {"sites": {"Cu": {"Vzz_1e21_V_per_m2": 19.9, "asymmetry": 0.17, "Vzz_axis": "along its bonds to N and O", "isotope": "63Cu", "quadrupole_coupling_size_MHz": 106, "highest_NQR_line_MHz": 53.2}, "C1": {"Vzz_1e21_V_per_m2": 2.24, "asymmetry": 0.99}, "C2": {"Vzz_1e21_V_per_m2": 3.64, "asymmetry": 0.64}, "C3": {"Vzz_1e21_V_per_m2": 3.18, "asymmetry": 0.52}, "C4": {"Vzz_1e21_V_per_m2": 2.39, "asymmetry": 0.44}, "C5": {"Vzz_1e21_V_per_m2": 3.73, "asymmetry": 0.62}, "C6": {"Vzz_1e21_V_per_m2": 3.36, "asymmetry": 0.53}, "C7": {"Vzz_1e21_V_per_m2": 2.67, "asymmetry": 0.21}, "C8": {"Vzz_1e21_V_per_m2": 2.32, "asymmetry": 0.5}, "C9": {"Vzz_1e21_V_per_m2": -2.2, "asymmetry": 0.94}, "C10": {"Vzz_1e21_V_per_m2": 3.32, "asymmetry": 0.74}, "C11": {"Vzz_1e21_V_per_m2": 2.52, "asymmetry": 0.25}, "C12": {"Vzz_1e21_V_per_m2": 3.73, "asymmetry": 0.14}, "C13": {"Vzz_1e21_V_per_m2": 3.28, "asymmetry": 0.18}, "C14": {"Vzz_1e21_V_per_m2": 3.53, "asymmetry": 0.43}, "C15": {"Vzz_1e21_V_per_m2": 3.95, "asymmetry": 0.21}, "C16": {"Vzz_1e21_V_per_m2": 3.5, "asymmetry": 0.82}, "C17": {"Vzz_1e21_V_per_m2": 3.15, "asymmetry": 0.14}, "C18": {"Vzz_1e21_V_per_m2": 3.28, "asymmetry": 0.45}, "O1": {"Vzz_1e21_V_per_m2": -14.4, "asymmetry": 0.15, "isotope": "17O", "quadrupole_coupling_size_MHz": 8.9, "highest_NQR_line_MHz": 2.66}, "O2": {"Vzz_1e21_V_per_m2": 10.7, "asymmetry": 0.97, "isotope": "17O", "quadrupole_coupling_size_MHz": 6.61, "highest_NQR_line_MHz": 1.76}, "O3": {"Vzz_1e21_V_per_m2": 10.4, "asymmetry": 0.78, "isotope": "17O", "quadrupole_coupling_size_MHz": 6.43, "highest_NQR_line_MHz": 1.76}, "O4": {"Vzz_1e21_V_per_m2": -14.3, "asymmetry": 0.19, "isotope": "17O", "quadrupole_coupling_size_MHz": 8.85, "highest_NQR_line_MHz": 2.64}, "N1": {"Vzz_1e21_V_per_m2": -6.48, "asymmetry": 0.11, "isotope": "14N", "quadrupole_coupling_size_MHz": 3.2, "highest_NQR_line_MHz": 2.49}, "N2": {"Vzz_1e21_V_per_m2": -10.4, "asymmetry": 0.44, "isotope": "14N", "quadrupole_coupling_size_MHz": 5.14, "highest_NQR_line_MHz": 4.41}, "N3": {"Vzz_1e21_V_per_m2": -10.3, "asymmetry": 0.42, "isotope": "14N", "quadrupole_coupling_size_MHz": 5.11, "highest_NQR_line_MHz": 4.37}, "N4": {"Vzz_1e21_V_per_m2": -5.43, "asymmetry": 0.03, "isotope": "14N", "quadrupole_coupling_size_MHz": 2.68, "highest_NQR_line_MHz": 2.03}, "H1": {"Vzz_1e21_V_per_m2": 2.85, "asymmetry": 0.03, "isotope": "2H", "quadrupole_coupling_size_MHz": 0.197, "highest_NQR_line_MHz": 0.149}, "H2": {"Vzz_1e21_V_per_m2": 2.84, "asymmetry": 0.05, "isotope": "2H", "quadrupole_coupling_size_MHz": 0.196, "highest_NQR_line_MHz": 0.15}, "H3": {"Vzz_1e21_V_per_m2": 2.66, "asymmetry": 0.04, "isotope": "2H", "quadrupole_coupling_size_MHz": 0.184, "highest_NQR_line_MHz": 0.14}, "H4": {"Vzz_1e21_V_per_m2": 2.82, "asymmetry": 0.04, "isotope": "2H", "quadrupole_coupling_size_MHz": 0.195, "highest_NQR_line_MHz": 0.148}, "H5": {"Vzz_1e21_V_per_m2": 2.88, "asymmetry": 0.03, "isotope": "2H", "quadrupole_coupling_size_MHz": 0.199, "highest_NQR_line_MHz": 0.151}, "H6": {"Vzz_1e21_V_per_m2": 2.77, "asymmetry": 0.07, "isotope": "2H", "quadrupole_coupling_size_MHz": 0.191, "highest_NQR_line_MHz": 0.147}, "H7": {"Vzz_1e21_V_per_m2": 2.87, "asymmetry": 0.03, "isotope": "2H", "quadrupole_coupling_size_MHz": 0.198, "highest_NQR_line_MHz": 0.15}, "H8": {"Vzz_1e21_V_per_m2": 2.71, "asymmetry": 0.03, "isotope": "2H", "quadrupole_coupling_size_MHz": 0.187, "highest_NQR_line_MHz": 0.142}, "H9": {"Vzz_1e21_V_per_m2": 2.74, "asymmetry": 0.05, "isotope": "2H", "quadrupole_coupling_size_MHz": 0.189, "highest_NQR_line_MHz": 0.144}, "H10": {"Vzz_1e21_V_per_m2": 2.65, "asymmetry": 0.06, "isotope": "2H", "quadrupole_coupling_size_MHz": 0.183, "highest_NQR_line_MHz": 0.14}}}, "ground_state": {"method": "r²SCAN+rVV10", "program": "dft", "energy_above_hull_meV_per_atom": 247, "magnetic_order": "antiferromagnetic"}, "notes_on_the_results": {"notes": ["By Löwdin's projections, Cu's d orbitals hold 9.29 electrons, and dxy + dx²−y² − (dxz + dyz)/2 − dz² is +0.57, with z along the axis of Vzz. These counts move charge from anions to cations, so they compare only between sites with like neighbours, and to about 0.03 electron. A positive imbalance makes Vzz more positive, but uneven p orbitals, which aren't counted, often outweigh it.", "Where the asymmetry is near 1, Vzz's sign and axis say little.", "The remaining notes are on the crystal's structure and ground state.", "The crystal's relaxation moved far from the starting structure."]}, "run_times": {"this_property": ["r²SCAN+rVV10 single point with electric field gradients (74 atoms, 64 k-points, spin-polarised): 5.0 min on 16 vCPUs (AMD EPYC).", "r²SCAN+rVV10 single point (74 atoms, 64 k-points, spin-polarised): 7.5 min on 16 vCPUs (AMD EPYC).", "Together these used 3.3 vCPU-hours."]}}